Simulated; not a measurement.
{"subject": "Segregation of S in place of Al to the coincidence interface of Al3Sc(111) with Ta-terminated WC-type TaN(0001)", "series": ["Guests in place of Al at the coincidence interface of Al3Sc(111) with Ta-terminated WC-type TaN(0001), in which the guest changes", "S in place of Al at the interfaces of Al3Sc (L12), in which the other material or the faces that meet changes"], "method": "Plane-wave PAW r²SCAN, at a cutoff of 510 eV, with no spin–orbit coupling, zero-point energy or entropy. The periodic cell has 156 sites and one guest for every 0.87 nm² of the interface, 10.0 Å from its images. Its size is fixed, and its second interface, whose atoms are held, is 14.3 Å away across the Al3Sc. The learned potential PET-MAD proposed forms at the interface from 24 starts. r²SCAN relaxed 2 of those forms, mostly the likeliest to be lowest. The perfect crystal, in a cell of 108 sites, was searched likewise. Throughout, the perfect crystal included, the guest replaces one Al atom. It may prefer another sort of site, which isn't compared here. A guest beside a vacancy wasn't tried, and a large one may lie lower there. Nor was it tried on the sites of the TaN or inside that, where it may lie lower. Relaxations ran to 0.015 eV/Å, looser than the program's default, on 4 k-points with a Gaussian smearing of 0.25 eV. Each energy is a single point on 27 k-points, at a smearing of 0.15 eV, with a search for lower electronic states, extrapolated to no smearing. In those the program solves a few k-points and interpolates to the rest, which isn't its default, and the search's trials take a coarser mesh. The other cells' meshes are about as dense. The other methods are such single points on r²SCAN's lowest structures, scaled to their own volume of Al3Sc: PBEsol (480 eV, lengths × 0.9961) and RPBE (480 eV, lengths × 1.0128). Neighbours are an element's atoms up to 1.25 times as far as its nearest. A Bader charge is left out where the program warned that the basins are ill-defined. A segregation energy is a form's energy less that of the guest's lowest form in the perfect crystal, so a negative one means that the interface binds it. Whether the guest would dissolve or precipitate isn't tested.", "known_errors": "In our tests on 6 cases at interfaces, twice the area moved the lowest segregation energy by 0.04 eV on average (8% of the mean size, and at most 0.11 eV), and the change in the work of separation by 0.07 eV on average (8% of the mean size, and at most 0.18 eV). Harder searches on other potentials found a form over 0.05 eV lower, in the bulk or at the interface, in none of 20 random cases, and on the faces in 4 of 20. None of those tests had a compound wire or SiO2. ", "lab_check": "Too few measurements could be compared to pass or fail our segregation energies at interfaces. Against the only one, a loosely measured enthalpy at Al's interface with Al₂O₃, r²SCAN bound the guest too weakly, by 57% of the measured size.", "clean_interface": {"method": "r²SCAN", "surface_cells_of_wire_and_partner": [1, 4], "angle_between_their_shortest_lattice_vectors_deg": 0.0, "wire_strain_percent": 0, "partner_principal_strains_percent": [-1.6, -1.6], "wire_thickness_A": 14.3, "partner_thickness_A": 11.1, "wire_atoms_in_a_full_layer": 12, "wire_atoms_added_at_the_interface": 0, "wires_outer_layers": [{"atoms": 12, "spacing_from_the_partners_first_layer_A": 2.37}], "pairs_across_the_interface": {"Al-N": {"shortest_A": 3.78}, "Al-Ta": {"shortest_A": 2.82, "within_3.49_A": {"pairs_per_nm2": 31.1, "mean_A": 2.85}}, "Sc-N": {"shortest_A": 4.02}, "Sc-Ta": {"shortest_A": 3.06, "within_4.08_A": {"pairs_per_nm2": 10.4, "mean_A": 3.06}}}, "work_of_separation_J_m2": 4.36, "work_of_parting_one_layer_within_the_wire_J_m2": 2.73, "found_by": "learned potentials' searches over translations and the number of the wire's formula units, with the lowest forms relaxed in r²SCAN. The orientation and termination were chosen, and the interface was kept sharp."}, "in_the_perfect_crystal": [{"form": "in place of Al", "r²SCAN": {"site_without_the_guest": {"neighbours": "4 Sc at a mean 2.89 Å and 8 Al at a mean 2.89 Å", "Voronoi_volume_A3": 17.1}, "guest_off_that_site_A": 0.51, "guest_to_neighbours_A": {"Al": [2.64, 2.64, 2.65, 2.65], "Sc": [2.81, 2.82, 2.82, 2.84]}, "guest_Voronoi_volume_A3": 17.0, "largest_move_of_the_host_A": 0.12, "guest_Bader_charge_e": -1.68}}], "at_the_interface": [{"form": "in place of Al, 3.6 Å from the plane", "such_places_per_nm2": 10.37, "r²SCAN": {"site_without_the_guest": {"neighbours": "4 Sc at a mean 2.88 Å and 8 Al at a mean 2.92 Å", "Voronoi_volume_A3": 17.3}, "guest_to_neighbours_A": {"Sc": [2.67, 2.72, 2.74, 2.75], "Al": [2.92, 2.92, 3.05, 3.05, 3.08, 3.09, 3.09, 3.09]}, "guest_Voronoi_volume_A3": 17.5, "largest_move_of_the_host_A": 0.18, "guest_Bader_charge_e": -1.42, "segregation_energy_eV": -0.33}}, {"form": "in place of Al, 1.1 Å from the plane", "such_places_per_nm2": 10.37, "r²SCAN": {"site_without_the_guest": {"neighbours": "3 Ta at a mean 2.85 Å, 6 Al at a mean 2.93 Å, 3 Sc at a mean 2.92 Å and 1 N at a mean 3.78 Å", "Voronoi_volume_A3": 17.4}, "guest_off_that_site_A": 0.43, "guest_to_neighbours_A": {"Ta": [2.52, 2.52, 2.54], "Sc": [2.85, 2.85, 3.27], "Al": [3.0, 3.0, 3.14, 3.14, 3.48, 3.48], "N": [3.35]}, "guest_Voronoi_volume_A3": 17.7, "largest_move_of_the_host_A": 0.19, "segregation_energy_eV": -0.33}}], "lowest_form": {"segregation_energy_eV": {"r²SCAN": -0.33, "PBEsol": -0.3, "RPBE": -0.25}, "agreement": "The methods agree on the sign. In r²SCAN, PBEsol and RPBE the interface binds the guest. They span 0.08 eV, or 24% of the largest."}, "cohesion": {"method": "The cell is parted between its two materials by 13 Å of vacuum, with a dipole correction, and relaxed. The change in the work of separation is the guest's energy on the faces less that in its lowest form at the interface (Rice and Wang's measure), so a positive one strengthens it and a negative one embrittles it. This is ideal brittle parting, with no plasticity, and it matters only as far as the guest gathers there. r²SCAN relaxed 4 of the potential's forms on the faces. The two materials stay joined at the cell's second interface.", "lab_check": "This sort missed its lab check, of the sign of a guest's effect on adhesion. With the guest in the lowest form that counted on either face, r²SCAN (in some cases r²SCAN+rVV10) had the right sign in 12 of 13 cases where it lowers a measured adhesion, and in 6 of 11 where it raises one (3 of 11 before we found values on oxides' faces unsound, and stopped counting them). With the guest kept on the wire's face those were 9 of 13 and 9 of 11. Most of the measurements are loose, and a bare face can be far more reactive than a real one.", "doubts": ["Some of these results are doubtful; see the notes after them."], "with_the_guest_on_the_face_of_the_wire": {"form": "1.6 Å beyond the outermost plane of the face of Al3Sc, with one Al site left empty 3.5 Å away", "r²SCAN": {"site_without_the_guest": {"neighbours": "6 Al at a mean 2.91 Å and 3 Sc at a mean 2.95 Å"}, "guest_off_that_site_A": 3.54, "guest_to_neighbours_A": {"Al": [2.31, 2.38], "Sc": [2.44]}, "largest_move_of_the_host_A": 0.22, "guest_Bader_charge_e": -1.53, "change_in_work_function_eV": 0.01, "segregation_energy_eV": -2.16}, "change_in_work_of_separation_eV_per_guest": {"r²SCAN": -1.83, "PBEsol": -1.36, "RPBE": -1.71}, "at_this_coverage": {"r²SCAN": {"J_m2": -0.34, "percent_of_the_clean_work": -7.8}}, "agreement": "The methods agree on the sign. In r²SCAN, PBEsol and RPBE it lowers the work of this parting, which may not be the easiest. They span 0.47 eV, or 26% of the largest."}, "with_the_guest_on_the_face_of_the_other_material": "No form there counted, so there's no value, though that parting may be the easier one.", "notes_on_the_results": {"doubts": ["In r²SCAN, on the faces, the cell without the guest is magnetic, which may be an artefact.", "The clean Al3Sc parts more easily within itself, so this isn't where the joint would break, and its own atoms may also gain by staying on the other face."]}}, "structure": {"about": "The lowest form at the interface, relaxed in r²SCAN, in Å, from the guest outwards. The interface is normal to z.", "cell": [[8.669, 5.005, 0.0], [-8.669, 5.005, 0.0], [-2.89, 1.668, 25.415]], "atoms": "S 0.00 0.00 0.00; Sc -1.41 0.81 2.11; Sc 1.30 -0.75 -2.26; Sc 1.31 2.41 -0.01; Sc -1.43 -2.34 -0.01; Al 1.44 -2.53 0.00; Al 2.92 0.01 0.00; Al -0.08 1.77 -2.48; Al -1.58 -0.82 -2.48; Al -1.57 2.65 -0.04; Al 1.49 0.90 2.55; Al -0.04 -1.75 2.55; Al -3.09 0.03 -0.04; Al 2.81 1.69 -2.38; Al -0.07 -3.28 -2.38; Al -0.01 3.33 2.47; Al 2.88 -1.67 2.48; Al -2.89 -1.67 2.47; Al -2.97 1.71 -2.39; Sc 4.27 -2.47 0.00; Sc 4.31 0.86 2.26; Al 4.26 -0.80 -2.40; Al 2.82 -3.29 -2.40; Ta 1.42 -0.82 4.73; Al 1.38 0.86 -4.75; Al -0.06 -1.63 -4.75; Al 2.83 3.34 2.46; Al -1.48 -4.13 2.46; Al -4.40 -2.46 -0.03; Sc -4.41 -0.81 -2.40; Al -2.95 3.32 2.48; Al -4.35 0.88 2.48; Sc -1.52 0.87 -4.77; Ta -0.03 1.68 4.81; Ta -1.47 -0.81 4.81; Al 2.81 -1.63 -4.73; Al 5.75 0.07 -0.04; Al -0.06 3.38 -4.76; Al -2.96 -1.64 -4.76; Ta -2.91 1.68 4.79; Al -5.86 -0.02 -0.04; Ta 2.87 1.69 4.82; Ta -0.03 -3.34 4.82; Al 5.71 1.70 -2.38; Sc 4.26 0.86 -4.77; Sc 1.38 -4.13 -4.77; Al 2.81 3.36 -4.74; Al -1.51 -4.12 -4.74; N 1.41 0.84 6.26; N -0.03 -1.65 6.26; Ta -1.48 4.18 4.73; Ta -4.36 -0.82 4.73; N -1.47 0.85 6.27; Ta 4.31 -0.82 4.81; Ta 1.41 4.17 4.81; Ta -2.91 -3.32 4.81; Al -4.41 0.88 -4.75; N 2.85 -1.65 6.26; N -0.04 3.35 6.26; N -2.92 -1.65 6.26; Al -0.07 0.04 -7.12; Sc 7.16 -0.79 -2.40; Al 5.70 -1.63 -4.75; Sc -7.26 0.84 2.26; N 4.31 0.85 6.27; Al 2.85 0.04 -7.11; Al 1.39 -2.49 -7.11; N -2.92 3.35 6.25; N -4.36 0.84 6.25; Al -1.50 2.51 -7.12; Al -2.93 0.04 -7.12; Al -7.29 -0.79 -2.38; Sc 1.39 2.53 -7.15; Sc -1.50 -2.48 -7.15; Ta -5.81 1.68 4.81; Ta 1.41 -0.82 7.69; Ta -0.03 1.68 7.70; Ta -1.48 -0.82 7.70; Ta 2.86 1.68 7.70; Ta -0.03 -3.32 7.70; Ta -2.92 1.68 7.69; Al 8.59 0.03 -0.03; Al 4.28 2.50 -7.12; Al -0.03 -4.96 -7.12; Sc 4.28 -2.47 -7.15; N -5.81 -1.65 6.26; Ta 4.30 -0.82 7.70; Ta 1.41 4.19 7.70; Ta -1.48 4.18 7.69; Ta -4.37 -0.82 7.69; Al 5.70 0.04 -7.12; Al -5.85 0.04 -7.12; N 1.41 0.85 9.15; N -0.03 -1.65 9.15; N -1.48 0.85 9.15; Sc 1.40 -0.82 -9.40; N 7.19 0.84 6.26; N -7.25 0.84 6.27; N 2.85 -1.65 9.15; Al -0.10 1.65 -9.60; Al -1.49 -0.75 -9.60; N -0.04 3.35 9.15; N -2.93 -1.65 9.15; Ta 5.75 1.68 7.70; Ta -5.81 1.68 7.70; N 4.30 0.85 9.15; Al -2.87 1.65 -9.60; N 2.86 3.35 9.15; Al 2.91 1.65 -9.60; Al 0.02 -3.35 -9.60; N -2.92 3.35 9.15; N -4.37 0.85 9.15; Sc -4.38 -0.82 -9.40; Al 4.29 -0.75 -9.60; Al 2.79 -3.35 -9.60; Ta 1.41 -0.82 10.60; Ta -0.04 1.69 10.60; Ta -1.48 -0.82 10.60; Ta 2.85 1.69 10.60; Ta -0.04 -3.32 10.60; Ta -2.93 1.69 10.60; Al 5.68 1.65 -9.60; Ta 4.30 -0.82 10.60; Ta 1.41 4.19 10.60; Ta -1.48 4.19 10.60; Ta -4.37 -0.82 10.60; N 7.19 0.85 9.15; N -7.26 0.85 9.15; Sc 7.18 -0.82 -9.40; Ta -0.04 0.02 -11.92; Al -7.27 -0.75 -9.60; N 1.40 0.84 12.04; N -0.03 -1.65 12.04; N -1.49 0.85 12.03; Ta 5.74 1.69 10.60; Ta -5.82 1.69 10.60; Ta 1.40 2.52 -11.87; Ta -1.49 -2.48 -11.87; Ta 2.85 0.02 -11.92; Ta 1.40 -2.49 -11.92; Ta -1.49 2.52 -11.92; Ta -2.93 0.02 -11.92; N 2.84 -1.65 12.04; N -0.05 3.36 12.04; N -2.94 -1.65 12.04; N 4.29 0.85 12.03; N -2.92 3.36 12.04; N -4.37 0.84 12.04; Ta 4.29 -2.48 -11.87; Ta 4.29 2.52 -11.92; Ta 5.74 0.02 -11.92; Ta -5.82 0.02 -11.92; N -5.81 -1.65 12.04; N 7.18 0.84 12.04; N -7.26 0.85 12.03; Ta 8.63 0.02 -11.92"}, "run_times": ["relaxations with the learned potential PET-MAD, which propose the guest's sites, 3 runs (108 to 156 atoms): 105 to 260 s each on 16 vCPUs (AMD EPYC, Intel Xeon).", "r²SCAN relaxation, 13 runs (108 to 156 atoms): 79 to 3,417 s each on 8 vCPUs (AMD EPYC, AMD EPYC 9755, Intel Xeon).", "r²SCAN single point, with a search for lower electronic states, in the DFT code, 2 runs (108 atoms): 355 to 418 s each on 8 vCPUs (AMD EPYC).", "PBEsol stresses of the perfect crystal, for its lattice, in the DFT code (4 atoms): 5 s on 16 vCPUs (AMD EPYC).", "PBEsol single point, with a search for lower electronic states, in the DFT code, 2 runs (108 atoms): 137 to 154 s each on 8 vCPUs (AMD EPYC).", "RPBE stresses of the perfect crystal, for its lattice, in the DFT code (4 atoms): 5 s on 16 vCPUs (AMD EPYC).", "RPBE single point, with a search for lower electronic states, in the DFT code, 2 runs (108 atoms): 140 to 166 s each on 8 vCPUs (AMD EPYC).", "r²SCAN single point, with a search for lower electronic states, in the DFT code (156 atoms): 977 s on 16 vCPUs (AMD EPYC).", "r²SCAN single point, with a search for lower electronic states, in the DFT code, 4 runs (156 atoms): 45 to 251 s each on one H200.", "PBEsol single point, with a search for lower electronic states, in the DFT code, 2 runs (156 atoms): 640 to 716 s each on 16 vCPUs (AMD EPYC, Intel Xeon).", "RPBE single point, with a search for lower electronic states, in the DFT code, 2 runs (156 atoms): 567 to 652 s each on 16 vCPUs (AMD EPYC).", "r²SCAN single point, with a search for lower electronic states, in the DFT code (156 atoms): 269 s on one H100.", "PBEsol single point, with a search for lower electronic states, in the DFT code (156 atoms): 43 s on one H100.", "PBEsol single point, with a search for lower electronic states, in the DFT code, 2 runs (156 atoms): 42 to 45 s each on one H200.", "RPBE single point, with a search for lower electronic states, in the DFT code (156 atoms): 50 s on one H100.", "RPBE single point, with a search for lower electronic states, in the DFT code, 2 runs (156 atoms): 46 to 47 s each on one H200."]}